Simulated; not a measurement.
{"formula": "Ga2O3", "space_group": "Pna2_1", "property": "elastic stiffness", "method": {"name": "r²SCAN, from the stresses under strains of about 1% with the atoms relaxed, at 0 K", "program": "dft", "known_error": "In our tests of r²SCAN on semiconductors and insulators without moments, the bulk modulus was typically 6% from the measured one (167 crystals), and the shear modulus 4%, mostly too high (57)."}, "notes": ["The constants are the independent ones, in Voigt's notation, with x along a and y in the plane of a and b.", "The first three moduli are a polycrystal's, as Hill's means of Reuss's and Voigt's bounds, and they give the sound speeds and the Debye temperature. The hydrostatic bulk modulus is a single crystal's, in the limit of zero pressure. The minimum conductivity is Cahill's estimate of what vibrations alone would carry in the same solid fully disordered, at high temperature, and isn't the crystal's.", "An elastically stable crystal can still have unstable vibrations.", "The remaining notes are on the crystal's structure and ground state.", "The gap in r²SCAN is typically 20 to 30% too narrow, by our tests."], "caution": "The crystal's structure or ground state is in some doubt; see the notes after the results.", "structure": {"cell": {"a": 5.043, "b": 8.671, "c": 9.285}, "sites": [["Ga", "4a", 0.1788, 0.0319, 0], ["Ga", "4a", 0.1785, 0.3483, 0.2023], ["Ga", "4a", 0.1875, 0.6617, 0.013], ["Ga", "4a", 0.1922, 0.3493, 0.7907], ["O", "4a", 0.021, 0.1675, 0.1422], ["O", "4a", 0.0221, 0.4881, 0.637], ["O", "4a", 0.0272, 0.8247, 0.1306], ["O", "4a", 0.1509, 0.0019, 0.4075], ["O", "4a", 0.1508, 0.6708, 0.375], ["O", "4a", 0.1536, 0.3409, 0.4018]], "relaxed_in": "r²SCAN", "starting_structure": "a calculated one from the Materials Cloud three-dimensional crystals database, as copied in the data set Massive Atomic Diversity"}, "values": {"bulk_modulus_GPa": 201, "shear_modulus_GPa": 76.9, "young_modulus_GPa": 205, "poisson_ratio": 0.33, "elastically_stable": true, "elastic_constants_GPa": {"C11": 339, "C12": 166, "C13": 138, "C22": 296, "C23": 137, "C33": 301, "C44": 78.4, "C55": 52.1, "C66": 98.6}, "density_g_per_cm3": 6.13, "hydrostatic_bulk_modulus_GPa": 201, "bulk_modulus_bounds_GPa": [201, 202], "shear_modulus_bounds_GPa": [75.0, 78.8], "universal_anisotropy_index": 0.27, "bulk_over_shear_modulus": 2.62, "young_moduli_along_x_y_z_GPa": [230, 194, 223], "linear_compressibilities_along_x_y_z_per_TPa": [1.3, 1.76, 1.92], "longitudinal_sound_speed_km_per_s": 7.04, "transverse_sound_speed_km_per_s": 3.54, "mean_sound_speed_km_per_s": 3.97, "debye_temperature_K": 546, "minimum_lattice_thermal_conductivity_W_per_m_K": 1.7}, "measured": ["Measured on Ga2O3 (C2/m): Debye temperature 738 K.", "Measured on Ga2O3 (C2/m): Debye temperature 562 K (single crystal, from elastic constants measured by resonant ultrasound spectroscopy).", "Measured on Ga2O3 (β, C2/m): Poisson's ratio 0.295 (298 K, Voigt average of measured single-crystal stiffnesses).", "Measured on Ga2O3 (C2/m): Poisson's ratio 0.31 (single crystal, resonant ultrasound spectroscopy).", "Measured on Ga2O3 (β, C2/m): Poisson's ratio 0.295 (Voigt average from measured single-crystal stiffnesses).", "Measured on Ga2O3 (Pna21): Young's modulus 256.1 GPa (film, (001) face, nanoindentation).", "Measured on Ga2O3 (β, C2/m): bulk modulus 202 GPa.", "Measured on Ga2O3 (alpha, R-3c): density 6.44 g/cm³.", "Measured on Ga2O3 (α, R-3c): density 6.44 g/cm³ (X-ray density).", "Measured on Ga2O3 (hexagonal): density 6440 kg/m³.", "Measured on Ga2O3 (β, C2/m): shear modulus 88 GPa (Voigt average from measured single-crystal stiffnesses).", "Measured on Ga2O3 (β, C2/m): shear modulus 88 GPa (single crystal)."], "ground_state": {"method": "r²SCAN", "program": "dft", "energy_above_hull_meV_per_atom": 16, "magnetic_order": "none"}, "notes_on_the_results": {"notes": ["The remaining notes are on the crystal's structure and ground state.", "The crystal lies 16 meV per atom above another structure of this formula, a measured one (COD 2004987) in space group C2/m."]}, "run_times": {"this_property": ["r²SCAN relaxation in a fixed cell for the elastic constants, 7 runs (40 atoms, 54 k-points): from 29 s (3 steps) to 78 s (5 steps) on 16 vCPUs (AMD EPYC), summing to 6.9 min."]}}